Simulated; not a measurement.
{"formula": "Sr2AlNbO6", "space_group": "Fm-3m", "property": "relaxed structure and ground state", "method": {"name": "r²SCAN+D4", "program": "dft", "in_general": "The crystal is relaxed with density functional theory in a plane-wave PAW code, using r²SCAN+D4, with spin. That is r²SCAN, a meta-GGA functional, with the D4 correction for dispersion forces. DFT starts from a learned potential's guess (PET-MAD or PET-OMat) where that lies near the starting structure, and from the starting structure too where the guess goes far. A few collinear magnetic orders are tried wherever a moment survives, and the relaxation keeps the starting symmetry unless such an order lowers it. All this is at 0 K, for perfectly ordered crystals, without zero-point energy, spin–orbit coupling or a Hubbard U. D4 adds an attraction between pairs of atoms, whose strength goes by their elements, their numbers of neighbours and their estimated charges, and a term for triples. For many elements the pairs' strength can change abruptly with the number of neighbours, which put steps of up to 40 meV per atom in the energies of their measured crystals as we scaled the cells. Such steps turned up with Be, Na, Mg, K, Ca, Cr, Mn, Fe, Co, Ni, Rb, Sr, Tc, Ru, Pd, In, Sn, Cs, Ba, Eu, Re, Os, Tl and Pb, though seldom with some of them. Smaller ones, of up to about 7 meV per atom, also turned up with some of the other elements, most often Mo and W."}, "notes": ["The dispersion term of r²SCAN+D4 can change abruptly with an atom's number of neighbours. As we scaled measured crystals' cells, this put steps of up to 14 meV per atom in the energies of some with Sr. We didn't check this crystal or its elements' references for such a step. One could make its cell and energy wrong."], "values": {"volume_Å3_per_atom": 11.74, "density_g_per_cm3": 5.53, "formation_energy_eV_per_atom": -3.343, "band_gap_eV": 3.51, "least_direct_gap_eV": 3.51, "magnetic_order": "none"}, "structure": {"cell": {"a": 7.772}, "sites": [["Sr", "8c", 0.25, 0.25, 0.25], ["Al", "4a", 0, 0, 0], ["Nb", "4b", 0.5, 0.5, 0.5], ["O", "24e", 0.2454, 0, 0]], "relaxed_in": "r²SCAN+D4", "starting_structure": "a calculated one from the Materials Cloud three-dimensional crystals database, as copied in the data set Massive Atomic Diversity", "before_relaxation": {"space_group": "Fm-3m", "cell": {"a": 7.768}, "sites": [["Sr", "8c", 0.25, 0.25, 0.25], ["Al", "4a", 0, 0, 0], ["Nb", "4b", 0.5, 0.5, 0.5], ["O", "24e", 0.2455, 0, 0]]}}, "notes_on_the_results": {"notes": ["Relaxed Sr₂AlNbO₆: space group Fm-3m, 10 atoms in the primitive cell, 11.74 Å³ per atom, 5.53 g/cm³", "Neighbours: Sr has 12 O at 2.75 Å [SrO₁₂ cuboctahedron]. Al has 6 O at 1.91 Å [AlO₆ octahedron]. Nb has 6 O at 1.98 Å [NbO₆ octahedron]. O has 1 Al at 1.91 Å, 1 Nb at 1.98 Å (Al–O–Nb 180°) and 4 Sr at 2.75 Å. The shortest Sr–Al distance is 3.37 Å, Sr–Nb 3.37 Å, Sr–Sr 3.89 Å and Al–Nb 3.89 Å.", "Formation energy: −3.343 eV per atom, from fcc Sr (space group Fm-3m, ferromagnetic in r²SCAN+D4, unlike the real metal; the moments lower it by about 8 meV per atom), fcc Al (space group Fm-3m), bcc Nb (space group Im-3m) and O₂ molecules.", "Magnetism: no moments survive from a start with parallel spins.", "Band gap (r²SCAN+D4): 3.51 eV, direct, at Γ."]}, "run_times": {"this_calculation": ["r²SCAN+D4 single point, 2 runs (10 atoms): 3 s (4×4×4 k-mesh, spin-polarised) and 3 s (7×7×7 k-mesh) on 4 vCPUs (AMD EPYC).", "r²SCAN+D4 relaxation (10 atoms, 4×4×4 k-mesh, 6 steps): 4 s on 4 vCPUs (AMD EPYC).", "r²SCAN+D4 single point with band energies, 2 runs (10 atoms, 5×5×5 k-mesh): 3 s (bands at 2 k-points) and 4 s (bands at 32 k-points) on 4 vCPUs (AMD EPYC).", "Together these used 68 vCPU-seconds."]}}